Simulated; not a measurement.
{"material": "amorphous Ge₁₉Sb₁₈Te₅₁Se₁₂", "family": "selector and phase-change alloys", "design": {"base": "Te", "second": "Sb", "second_percent": 18, "third": "Se", "third_percent": 12, "fourth": "Ge", "fourth_percent": 19}, "nominal_atomic_percent": {"Ge": 19.0, "Sb": 18.0, "Se": 12.0, "Te": 51.0}, "method": "One cell of this glass, which learned potentials quenched from the melt and DFT then relaxed. One cell's values scatter about the glass's. The melts were cooled under a load, which was chosen to bring six trial glasses near their measured densities. So fast a quench leaves more disorder than a real glass has, and the composition may really crystallise or unmix. VASP then calculated the cells in r²SCAN+rVV10 at one k-point, without spin. A cell counts as relaxed if no force is over 0.15 eV/Å. A learned potential proposes how the ions follow a strain or a field, and directions in which it slides are pinned. That can leave one cell's modulus a fifth too high. The moduli are Voigt's averages, an upper bound. Neighbours are counted within 0.4 Å of the sum of their covalent radii but not across four-membered rings, and their means are over the atoms. The mean bond length averages each kind of bond's median. The formation energy is from the elements' crystals and molecules, whose runs had their own cutoff and k-meshes, with no correction. The electrons' responses are plain r²SCAN's. The spectrum is of independent electrons on a finer mesh, with the empty bands raised by HSE06's shift. Tauc's line is fitted where α is 100,000 to 400,000 per cm. The index is at 1550 nm, from that spectrum alone. The index leaves out the defects' absorption, below the Tauc gap or under 0.25 eV in r²SCAN. A nearly gapless cell's index can be a fifth from the others'.", "check_against_measurements": {"summary": "Against measurements on chalcogenide films and glasses, this method's mean error, and its root-mean-square error in a change, were: density 3% low and 4% (32 cases, and 1 with no value); Young's modulus 14% low and 20% (32 cases); index 7% high and 11% (18 cases); dielectric constant κ 4% high and 24% (8 cases, and 2 with no value); Tauc gap 22% low and 29% (27 cases). Over amorphous materials of all sorts, they were 1% high and 2% for 50 bond lengths, and 1% high and 13% for 53 coordination numbers. Between like materials the Tauc gap did no better than predicting no change. There were too few cases to judge dielectric constant κ. No formation energy or thermal conductivity was compared.", "properties": {"density": {"bar": "met", "least_change_taken_as_resolved": "10%"}, "Young's modulus": {"bar": "missed, with an error in a change of 20%, against a bar of 13% and 44% for predicting no change", "least_change_taken_as_resolved": "22%"}, "refractive index": {"bar": "missed, with an error in a change of 11%, against a bar of 3.5% and 22% for predicting no change", "least_change_taken_as_resolved": "13%"}, "mean bond length": {"bar": "missed, with an error in a change of 2.7% among films, against a bar of 2% and 22% for predicting no change", "least_change_taken_as_resolved": "4%"}, "mean coordination number": {"bar": "missed, with an error in a change of 13% (15% among films), against a bar of 10% and 69% for predicting no change", "least_change_taken_as_resolved": "17%"}}, "failed": {"Tauc gap, between like materials": "an error in a change of 29%, against a bar of 9% and 24% for predicting no change"}}, "atoms_in_the_cell": {"Ge": 19, "Sb": 18, "Se": 12, "Te": 51}, "density_g_per_cm3": 5.537, "youngs_modulus_gpa": 18.821, "mean_coordination": 2.6, "mean_bond_length_angstrom": 2.737, "formation_energy_ev_per_atom": -0.013, "bulk_modulus_gpa": 18.445, "shear_modulus_gpa": 7.076, "failures": [], "structure_from_the_learned_potential": {"cubic_cell_side_angstrom": 14.785, "positions_angstrom": {"Ge": [[12.928, 3.625, 8.961], [10.918, 6.869, 0.961], [0.273, 13.762, 12.36], [4.071, 10.118, 11.994], [6.062, 9.016, 1.937], [6.542, 1.262, 14.591], [13.371, 2.609, 3.072], [1.332, 10.681, 8.022], [1.416, 4.632, 3.744], [10.464, 13.996, 10.528], [10.949, 3.945, 2.906], [11.009, 9.371, 7.64], [12.478, 13.27, 8.112], [8.077, 5.375, 8.97], [11.99, 1.113, 12.067], [9.49, 10.195, 9.603], [0.75, 12.061, 10.565], [3.261, 8.995, 8.303], [6.999, 8.531, 7.628]], "Sb": [[13.991, 1.473, 7.178], [4.756, 0.421, 5.962], [6.653, 12.863, 11.378], [13.289, 11.325, 4.195], [14.041, 4.514, 12.514], [4.94, 12.767, 0.827], [6.644, 2.817, 10.91], [14.763, 7.704, 5.809], [3.505, 8.405, 4.766], [8.109, 8.34, 13.388], [13.979, 8.052, 14.729], [7.333, 0.359, 3.054], [2.881, 1.079, 9.669], [7.121, 5.09, 2.374], [3.133, 3.212, 13.053], [10.234, 0.571, 0.752], [0.759, 7.686, 10.973], [14.119, 13.431, 1.13]], "Se": [[14.771, 13.749, 7.788], [10.13, 6.605, 9.145], [7.303, 5.328, 11.22], [6.384, 6.232, 7.522], [9.566, 6.204, 13.919], [7.506, 13.184, 1.294], [6.199, 10.745, 12.887], [1.21, 10.035, 5.549], [5.125, 9.936, 7.052], [7.489, 8.868, 9.907], [12.247, 12.272, 10.259], [11.71, 9.099, 0.684]], "Te": [[12.399, 8.685, 4.488], [12.866, 12.785, 13.472], [3.694, 4.012, 4.813], [9.842, 2.739, 5.022], [10.439, 14.659, 3.672], [12.935, 7.154, 12.147], [7.148, 13.796, 5.496], [4.493, 0.478, 2.126], [1.775, 0.25, 3.656], [12.697, 1.65, 14.762], [4.895, 7.684, 0.049], [2.078, 2.196, 7.242], [13.125, 5.478, 0.931], [3.486, 12.116, 10.496], [8.777, 1.08, 12.827], [14.044, 4.256, 5.196], [2.87, 6.694, 7.034], [10.19, 10.063, 12.192], [11.155, 0.706, 8.021], [4.8, 10.944, 3.124], [8.501, 12.561, 8.981], [0.31, 10.886, 1.956], [1.414, 7.177, 3.056], [14.576, 1.306, 11.276], [6.256, 7.388, 3.994], [11.71, 5.517, 7.479], [3.883, 3.691, 10.311], [7.962, 2.87, 8.367], [9.897, 6.393, 3.317], [5.732, 3.873, 13.951], [4.44, 4.014, 2.088], [1.884, 5.74, 13.513], [0.351, 10.246, 12.522], [1.717, 14.165, 14.501], [4.87, 0.036, 12.908], [2.931, 13.13, 5.381], [11.187, 12.171, 2.417], [7.203, 3.569, 4.769], [9.169, 12.941, 12.838], [11.366, 3.605, 11.143], [11.05, 11.854, 6.505], [1.003, 2.979, 1.768], [4.072, 7.913, 10.56], [8.45, 9.648, 1.082], [14.195, 8.867, 8.658], [2.742, 9.553, 14.162], [13.779, 0.198, 4.434], [5.328, 0.02, 8.695], [9.298, 3.224, 0.941], [8.896, 9.08, 5.986], [0.406, 4.809, 9.892]]}}, "structure_relaxed_by_dft": {"cubic_cell_side_angstrom": 14.899, "positions_angstrom": {"Ge": [[12.73, 3.536, 8.957], [11.012, 6.886, 0.953], [0.441, 14.085, 12.401], [3.933, 10.099, 12.134], [6.003, 9.065, 1.966], [6.547, 1.171, 14.557], [13.513, 2.309, 3.124], [1.531, 10.808, 8.032], [1.373, 4.51, 3.768], [10.258, 14.22, 10.549], [11.095, 3.896, 2.89], [11.129, 9.425, 7.361], [12.609, 13.549, 8.398], [8.074, 5.546, 9.074], [12.078, 1.158, 11.8], [9.629, 10.158, 9.667], [0.537, 12.17, 10.725], [3.325, 9.006, 8.376], [7.04, 8.688, 7.721]], "Sb": [[14.494, 1.328, 7.227], [5.021, 0.395, 6.026], [6.523, 12.703, 11.363], [13.356, 11.592, 4.398], [13.965, 4.63, 12.476], [5.242, 12.706, 1.035], [6.651, 2.916, 10.881], [14.693, 7.795, 6.231], [3.327, 8.314, 4.758], [8.156, 8.38, 13.507], [14.064, 8.033, 14.788], [7.645, 0.314, 3.232], [3.008, 1.028, 9.681], [7.096, 5.186, 2.376], [2.99, 3.34, 12.99], [10.176, 0.517, 0.562], [0.815, 7.626, 11.058], [14.87, 13.744, 1.42]], "Se": [[0.06, 13.679, 8.082], [10.144, 6.756, 9.158], [7.24, 5.421, 11.305], [6.434, 6.396, 7.563], [9.722, 6.31, 13.946], [7.772, 13.151, 1.609], [6.062, 10.74, 13.055], [1.159, 9.956, 5.62], [5.143, 10.012, 7.12], [7.496, 9.008, 10.02], [12.208, 12.57, 10.515], [11.88, 9.106, 0.811]], "Te": [[12.421, 8.901, 4.718], [13.32, 13.134, 13.887], [3.767, 3.998, 4.686], [9.872, 2.784, 5.013], [10.568, 14.849, 3.542], [12.991, 7.324, 12.193], [7.425, 13.866, 5.667], [4.61, 0.429, 1.984], [2.135, 0.169, 3.577], [12.729, 1.278, 14.533], [4.624, 7.727, 0.192], [2.343, 2.115, 7.174], [13.218, 5.454, 0.874], [3.346, 12.043, 10.505], [8.676, 1.108, 12.77], [14.147, 4.015, 5.245], [2.812, 6.719, 7.086], [10.125, 10.232, 12.367], [11.349, 0.939, 8.127], [4.902, 11.03, 3.317], [8.674, 12.537, 8.852], [0.485, 11.158, 2.295], [1.228, 7.088, 3.179], [14.751, 1.508, 11.253], [6.217, 7.379, 4.01], [11.482, 5.435, 7.441], [3.819, 3.725, 10.258], [8.142, 3.047, 8.427], [9.974, 6.337, 3.286], [5.656, 3.731, 13.922], [4.46, 3.972, 1.958], [1.953, 5.894, 13.538], [14.868, 10.74, 13.042], [2.107, 14.294, 14.437], [4.991, 14.734, 12.752], [3.157, 13.21, 5.44], [11.419, 12.306, 2.449], [7.277, 3.764, 4.849], [9.037, 13.023, 12.863], [11.375, 3.755, 11.302], [11.142, 12.179, 6.671], [0.983, 2.889, 1.762], [4.106, 7.891, 10.639], [8.431, 9.643, 1.111], [14.337, 9.231, 8.834], [2.591, 9.673, 14.353], [14.145, 0.061, 4.716], [5.512, 0.063, 8.783], [9.378, 3.181, 0.939], [8.819, 9.383, 5.968], [0.238, 5.1, 9.815]]}}, "run_times": ["melt and quench on a learned NEP in LAMMPS, and an anneal on PET-MAD-S 1.6, 6 runs (100 atoms): 1,103 to 1,440 s each on 4 vCPUs (AMD EPYC).", "r²SCAN+rVV10 relaxation in VASP, 6 runs (100 atoms): 530 to 1,922 s each on 16 vCPUs (AMD EPYC, Intel Xeon).", "r²SCAN response to a field in VASP, 4 runs (100 atoms): 2,557 to 9,068 s each on 16 vCPUs (AMD EPYC, Intel Xeon).", "r²SCAN+rVV10 force constants in VASP, 3 runs (100 atoms): 520 to 879 s each on 16 vCPUs (AMD EPYC, Intel Xeon).", "r²SCAN+rVV10 elastic constants in VASP, 6 runs (100 atoms): 870 to 1,711 s each on 16 vCPUs (AMD EPYC, Intel Xeon).", "HSE06 levels in VASP, 4 runs (100 atoms): 185 to 450 s each on 16 vCPUs (AMD EPYC, Intel Xeon).", "r²SCAN optical spectrum in VASP, 4 runs (100 atoms): 721 to 1,063 s each on 16 vCPUs (AMD EPYC)."]}